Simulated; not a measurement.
{"formula": "Sr2Pd4ZnGa3", "space_group": "P-4m2", "property": "Bader charges", "method": {"name": "r²SCAN, with Bader's analysis of the density", "program": "our DFT code", "known_error": "In our tests on over 100 crystals, our DFT code's and VASP's mean charges of an element differed by 0.01 e in the median, and by about 0.3 e at most, in perchlorates, where our DFT code's match a calculation with all the electrons."}, "notes": ["Sites are numbered by element in the order of the structure's list, and are given only where an element's atoms differ by 0.05 e or more.", "A Bader charge is not an oxidation state: in a salt it's usually smaller, and in an alloy it also counts how the atoms share the space.", "Our own script averages the atoms' charges, and gives any maximum of the density on a bond between two like atoms of a non-metal or metalloid to those atoms.", "Electrons between the atoms, as in an electride, count as an atom's unless the density has a maximum there."], "structure": {"cell": {"a": 4.433, "c": 10.109}, "sites": [["Sr", "2g", 0, 0.5, 0.2474], ["Pd", "1a", 0, 0, 0], ["Pd", "1b", 0.5, 0.5, 0], ["Pd", "2g", 0, 0.5, 0.6282], ["Zn", "1c", 0.5, 0.5, 0.5], ["Ga", "1d", 0, 0, 0.5], ["Ga", "2g", 0, 0.5, 0.8789]], "relaxed_in": "r²SCAN", "starting_structure": "a calculated one from the Alexandria database"}, "values": {"mean_charges_e": {"Sr": 1.42, "Pd": -0.89, "Zn": 0.17, "Ga": 0.18}, "charges_of_unlike_sites_e": {"Pd1": -0.76, "Pd2": -0.76, "Pd3": -1.02}, "mean_basin_volumes_Å3": {"Sr": 18.5, "Pd": 23.4, "Zn": 16.2, "Ga": 17.3}}, "ground_state": {"method": "r²SCAN", "program": "our DFT code", "energy_above_hull_meV_per_atom": 8, "magnetic_order": "none"}, "run_times": {"this_property": ["Our DFT code, r²SCAN single point with Bader charges (10 atoms, 432 k-points): 46 s on 4 vCPUs (AMD EPYC)."]}}